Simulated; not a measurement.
{"material": "amorphous SiO₂/largely crystalline HfO₂ with an oxide layer of 75% Al and 25% Ag", "family": "dipole layers between amorphous silica and largely crystalline hafnia", "design": {"dopant": "Al", "codopant": "Ag", "share": 25}, "added_cations_1e14_per_cm2": {"Ag": 1.81, "Al": 5.44}, "method": "Learned potentials made this structure. NEP89 quenched the two films, and PET-MAD relaxed them, and then, with every mass set to 25 u, melted the middle of the stack at 5000 K, held it at 3200 K for 4.5 ps, cooled it to 1400 K in 9 ps and then to 100 K, and relaxed it. r²SCAN at 500 eV (PAW, Γ point, dipole correction) then relaxed it for up to 12 steps, towards 0.12 eV/Å. Atoms tagged 0 stayed where the potentials put them, and those tagged 2 moved as one body. The undoped stacks' and crystalline oxides' values were calculated beforehand in the DFT code, with the same PAW files. A threshold shift is the vacuum step of a blank, which is the same stack with a layer of HfO₂, less this stack's.", "check_against_measurements": "This method missed its check: for six elements, differences between mean shifts were 0.32 V off, where 0.25 was allowed and predicting no change gives 0.44. That supports a large change's direction, and not its size. The other quantities are unchecked. No measured shift was compared for Ag. Measured with Al alone, in other stacks: +40 mV for each 10¹⁴/cm² (Suarez-Segovia et al., IEEE Electron Device Letters), and +0.12 V for 0.56 nm of its oxide (Zheng et al., IEEE Transactions on Electron Devices, 2022).", "limits": "There is no silicon channel, gate metal or fixed charge, and the layer was put at the interface by hand. The potentials have no explicit long-range electrostatics. PET-MAD's energies favour large dipoles more than r²SCAN's do, so it probably exaggerates differences between layers. The slab's free faces can set its gap. The melt's height is fixed by an assumed volume for each oxide, which the added thickness mostly repeats.", "note": "This is one small glass. Its step scatters from glass to glass by 0.6 to 1.2 V, depending on the layer, so only the mean of many is a prediction. A state's shares are as the DFT code divides it among the atoms, and another division would give other shares.", "zero_of_the_shifts": "The blank only adds HfO₂ to HfO₂, which should shift nothing, yet its vacuum step lies 0.26 ± 0.05 V from that of the stack with no layer, for an unknown cause. So the zero of these shifts is unsure by about that much, and those from the blank were mostly more negative than the measured ones.", "threshold_shift_of_all_cells_V": {"mean": -0.353, "standard_error": 0.078, "cells": 125, "mean_from_the_stack_with_no_layer": -0.095}, "r2SCAN": {"vacuum_step_hafnia_less_silica_eV": -1.307, "slab_gap_eV": 3.476, "highest_filled_state_shares": {"O": 0.46, "Si": 0.01, "Hf": 0.01, "Al": 0.01, "Ag": 0.51}, "lowest_empty_state_shares": {"O": 0.39, "Si": 0.03, "Hf": 0.02, "Al": 0.03, "Ag": 0.54}, "threshold_shift_V": -0.311, "largest_force_left_eV_per_angstrom": 0.115, "dopants": {"Ag": {"effective_coordination_number": 3.03, "oxygen_bond_angstrom": 2.293, "share_of_its_oxygens_on_Si": 0.57, "share_of_its_oxygens_on_Hf": 0.29}, "Al": {"effective_coordination_number": 3.77, "oxygen_bond_angstrom": 1.759, "share_of_its_oxygens_on_Si": 0.28, "share_of_its_oxygens_on_Hf": 0.61}}, "Si_O_Si_bridges": 45, "oxygens_on_one_Si": 6, "O_O_bonds": 0}, "structure_from_the_learned_potentials": {"cell_angstrom": [10.5, 10.5, 28.0], "elements": "O O O O Si O Si O O O O O Si O O Si Si Si O Si Si O O O Si O Si O O Si O O O Si O O O O O Si Si O O Si O O O O O Si Si O O O O O O Si Si O Si O O O Si Si O O Si O O Si O O Hf Hf O O O O O O O O O Hf Hf O Hf O Hf Hf Hf Hf O O Hf O Hf O O O O O O O O Hf Hf O Hf Hf Hf O O O Hf O O O O O O Hf O Hf O O O O O O Hf Hf O O O Hf O O O O Hf Hf O O Al O Ag O Ag Al Al O O Al Al Al O O O O", "tags": "101100001101111010111001000011101101111100010001011101000000111001010010112112121122211212111222212212111212222211222221211211111212212111122212111111111111111111", "positions_angstrom": [[2.737, 7.233, 10.204], [8.443, 6.073, 7.558], [6.037, 4.887, 12.145], [5.412, 0.32, 11.883], [9.724, 2.888, 8.039], [2.887, 0.908, 7.743], [4.263, 3.494, 6.711], [10.034, 6.24, 5.548], [0.977, 9.136, 9.767], [3.069, 5.057, 12.651], [4.219, 4.968, 6.044], [9.38, 6.573, 10.023], [3.631, 1.758, 8.947], [5.03, 5.814, 9.88], [10.436, 7.188, 14.319], [7.697, 0.242, 5.569], [1.653, 1.617, 11.444], [8.454, 5.959, 5.924], [7.665, 1.22, 11.093], [2.044, 4.642, 11.495], [6.362, 5.576, 10.715], [3.634, 6.554, 7.906], [2.22, 6.694, 5.742], [0.072, 1.13, 11.302], [1.938, 1.7, 6.657], [7.77, 4.581, 5.334], [6.352, 8.117, 5.828], [4.83, 7.526, 5.684], [7.477, 4.84, 9.734], [6.207, 0.599, 10.475], [9.209, 3.341, 11.56], [3.028, 2.708, 5.955], [8.922, 8.881, 8.775], [8.828, 5.449, 8.993], [8.655, 2.882, 6.851], [9.21, 1.938, 9.226], [7.019, 7.046, 11.056], [0.595, 5.349, 11.66], [2.493, 1.671, 10.073], [9.173, 1.898, 10.837], [7.491, 9.409, 8.212], [9.236, 10.458, 5.125], [0.541, 7.594, 7.642], [2.118, 8.566, 10.806], [6.641, 9.567, 5.096], [3.904, 3.24, 8.303], [10.012, 4.357, 8.674], [6.677, 9.858, 9.551], [6.643, 8.289, 7.411], [3.508, 6.065, 9.445], [9.89, 4.555, 12.419], [1.472, 8.368, 12.24], [7.672, 0.173, 7.203], [3.437, 9.498, 11.022], [0.144, 10.117, 7.41], [0.609, 8.67, 5.241], [5.844, 3.1, 6.54], [0.024, 8.908, 8.49], [0.727, 7.261, 6.042], [7.322, 1.73, 5.016], [8.605, 6.985, 11.402], [1.599, 3.137, 11.912], [2.637, 4.784, 9.989], [1.306, 0.767, 5.485], [0.179, 10.134, 5.78], [3.872, 10.319, 12.373], [0.671, 2.4, 7.458], [9.103, 8.325, 12.113], [3.73, 6.478, 6.308], [7.495, 7.1, 5.282], [5.114, 1.379, 9.541], [7.357, 3.101, 5.923], [7.025, 1.582, 18.184], [4.075, 9.716, 13.843], [7.388, 7.18, 22.556], [1.133, 3.678, 18.844], [8.745, 5.43, 15.665], [8.536, 1.93, 22.983], [3.671, 2.773, 14.766], [8.862, 3.681, 21.17], [7.045, 9.282, 18.347], [8.561, 8.413, 15.777], [3.286, 5.426, 22.981], [0.888, 3.677, 20.978], [0.849, 8.929, 22.936], [0.078, 0.4, 15.546], [8.885, 2.087, 17.728], [8.537, 8.928, 22.984], [5.909, 3.569, 18.748], [6.137, 3.682, 20.971], [3.321, 8.931, 16.862], [3.04, 1.677, 16.223], [1.074, 7.166, 18.912], [7.388, 3.68, 22.557], [3.292, 8.933, 22.98], [6.096, 8.931, 22.925], [4.728, 8.932, 21.45], [9.573, 0.124, 17.317], [9.98, 8.93, 21.461], [3.291, 1.93, 22.979], [10.079, 8.522, 19.242], [3.607, 3.68, 21.163], [4.77, 3.944, 17.196], [2.579, 7.382, 15.854], [1.978, 10.298, 16.105], [3.612, 7.18, 21.17], [2.361, 2.556, 17.836], [4.727, 1.932, 21.45], [7.391, 0.178, 22.557], [0.847, 1.931, 22.938], [9.979, 1.931, 21.462], [2.141, 3.678, 22.56], [5.638, 0.229, 18.769], [1.189, 2.064, 15.327], [8.86, 7.183, 21.165], [6.091, 5.431, 22.928], [2.141, 7.18, 22.561], [6.138, 7.178, 20.969], [0.89, 7.183, 20.977], [5.244, 5.482, 19.28], [3.611, 0.183, 21.163], [2.301, 5.458, 18.331], [4.606, 5.359, 14.811], [2.146, 0.179, 22.562], [4.802, 8.932, 19.361], [5.993, 7.359, 18.849], [10.385, 3.795, 17.154], [10.15, 2.237, 19.256], [4.802, 1.988, 19.374], [0.844, 5.434, 22.929], [2.339, 8.557, 18.432], [8.534, 5.433, 22.98], [4.725, 5.429, 21.452], [3.719, 5.582, 16.81], [6.095, 1.933, 22.924], [7.822, 3.929, 18.13], [10.298, 5.392, 19.311], [9.048, 5.42, 17.575], [7.832, 6.875, 18.191], [8.864, 0.18, 21.171], [0.89, 0.179, 20.981], [6.139, 0.179, 20.971], [8.814, 8.762, 17.681], [9.975, 5.433, 21.456], [4.418, 0.224, 17.104], [8.779, 5.761, 12.501], [10.468, 3.35, 15.388], [10.294, 4.086, 13.871], [5.63, 8.452, 14.111], [10.15, 10.048, 13.883], [7.733, 10.034, 13.01], [0.042, 8.525, 13.125], [5.886, 5.642, 13.682], [2.579, 0.836, 12.521], [0.11, 6.871, 17.078], [8.643, 6.944, 14.803], [3.212, 4.355, 14.224], [1.069, 6.563, 15.533], [4.78, 7.287, 17.198], [9.222, 2.054, 15.692], [1.988, 4.977, 15.455], [6.987, 6.883, 14.147]]}, "structure_after_r2SCAN": {"cell_angstrom": [10.5, 10.5, 28.0], "elements": "O O O O Si O Si O O O O O Si O O Si Si Si O Si Si O O O Si O Si O O Si O O O Si O O O O O Si Si O O Si O O O O O Si Si O O O O O O Si Si O Si O O O Si Si O O Si O O Si O O Hf Hf O O O O O O O O O Hf Hf O Hf O Hf Hf Hf Hf O O Hf O Hf O O O O O O O O Hf Hf O Hf Hf Hf O O O Hf O O O O O O Hf O Hf O O O O O O Hf Hf O O O Hf O O O O Hf Hf O O Al O Ag O Ag Al Al O O Al Al Al O O O O", "tags": "101100001101111010111001000011101101111100010001011101000000111001010010112112121122211212111222212212111212222211222221211211111212212111122212111111111111111111", "positions_angstrom": [[2.802, 7.268, 10.232], [8.443, 6.073, 7.558], [6.023, 4.895, 12.119], [5.385, 0.354, 11.882], [9.724, 2.888, 8.039], [2.887, 0.908, 7.743], [4.263, 3.494, 6.711], [10.034, 6.24, 5.548], [0.99, 9.133, 9.754], [2.992, 5.155, 12.566], [4.219, 4.968, 6.044], [9.346, 6.614, 9.978], [3.627, 1.76, 8.943], [5.002, 5.734, 9.849], [10.326, 7.29, 14.222], [7.697, 0.242, 5.569], [1.627, 1.66, 11.423], [8.454, 5.959, 5.924], [7.647, 1.23, 11.09], [1.974, 4.69, 11.424], [6.344, 5.567, 10.677], [3.634, 6.554, 7.906], [2.22, 6.694, 5.742], [0.05, 1.162, 11.292], [1.938, 1.7, 6.657], [7.77, 4.581, 5.334], [6.352, 8.117, 5.828], [4.83, 7.526, 5.684], [7.477, 4.83, 9.719], [6.195, 0.601, 10.476], [9.159, 3.366, 11.539], [3.028, 2.708, 5.955], [8.921, 8.892, 8.776], [8.826, 5.448, 8.984], [8.655, 2.882, 6.851], [9.197, 1.943, 9.221], [6.957, 7.069, 10.961], [0.522, 5.386, 11.545], [2.484, 1.686, 10.061], [9.146, 1.916, 10.828], [7.491, 9.409, 8.212], [9.236, 10.458, 5.125], [0.541, 7.594, 7.642], [2.121, 8.583, 10.811], [6.641, 9.567, 5.096], [3.904, 3.24, 8.303], [10.012, 4.357, 8.674], [6.672, 9.861, 9.553], [6.643, 8.289, 7.411], [3.493, 6.073, 9.434], [9.822, 4.629, 12.341], [1.432, 8.398, 12.227], [7.672, 0.173, 7.203], [3.413, 9.542, 11.05], [0.144, 10.117, 7.41], [0.609, 8.67, 5.241], [5.844, 3.1, 6.54], [0.024, 8.908, 8.49], [0.727, 7.261, 6.042], [7.322, 1.73, 5.016], [8.538, 7.053, 11.325], [1.556, 3.186, 11.856], [2.56, 4.822, 9.918], [1.306, 0.767, 5.485], [0.179, 10.134, 5.78], [3.841, 10.386, 12.383], [0.671, 2.4, 7.458], [9.03, 8.406, 12.012], [3.73, 6.478, 6.308], [7.495, 7.1, 5.282], [5.104, 1.373, 9.533], [7.357, 3.101, 5.923], [6.906, 1.744, 18.073], [4.024, 9.814, 13.868], [7.259, 7.365, 22.423], [1.013, 3.85, 18.724], [8.607, 5.544, 15.559], [8.407, 2.116, 22.851], [3.579, 2.896, 14.658], [8.733, 3.867, 21.038], [6.911, 9.445, 18.207], [8.43, 8.543, 15.637], [3.157, 5.612, 22.848], [0.76, 3.863, 20.845], [0.72, 9.115, 22.803], [-0.023, 0.554, 15.444], [8.76, 2.234, 17.609], [8.408, 9.114, 22.851], [5.796, 3.736, 18.626], [6.008, 3.868, 20.838], [3.217, 9.088, 16.724], [2.926, 1.828, 16.123], [0.942, 7.339, 18.78], [7.26, 3.866, 22.424], [3.163, 9.119, 22.847], [5.967, 9.117, 22.792], [4.599, 9.118, 21.318], [9.438, 0.273, 17.185], [9.851, 9.116, 21.329], [3.162, 2.116, 22.847], [9.942, 8.69, 19.099], [3.479, 3.866, 21.03], [4.662, 4.092, 17.077], [2.475, 7.547, 15.715], [1.848, 10.452, 16.006], [3.483, 7.366, 21.038], [2.237, 2.714, 17.732], [4.598, 2.118, 21.317], [7.262, 0.364, 22.424], [0.718, 2.117, 22.806], [9.85, 2.117, 21.33], [2.012, 3.864, 22.428], [5.507, 0.404, 18.643], [1.082, 2.214, 15.237], [8.732, 7.369, 21.033], [5.962, 5.616, 22.795], [2.012, 7.366, 22.428], [6.009, 7.364, 20.836], [0.761, 7.368, 20.844], [5.106, 5.659, 19.145], [3.482, 0.368, 21.031], [2.176, 5.625, 18.226], [4.535, 5.485, 14.728], [2.017, 0.365, 22.429], [4.671, 9.11, 19.226], [5.872, 7.54, 18.72], [10.278, 3.957, 17.046], [10.018, 2.404, 19.132], [4.68, 2.165, 19.246], [0.715, 5.62, 22.796], [2.215, 8.709, 18.281], [8.405, 5.618, 22.847], [4.596, 5.615, 21.32], [3.616, 5.741, 16.727], [5.966, 2.118, 22.791], [7.704, 4.08, 18.004], [10.168, 5.57, 19.188], [8.921, 5.574, 17.462], [7.707, 7.032, 18.067], [8.735, 0.366, 21.038], [0.761, 0.365, 20.848], [6.01, 0.365, 20.838], [8.671, 8.917, 17.542], [9.846, 5.619, 21.323], [4.301, 0.389, 16.978], [8.712, 5.827, 12.413], [10.356, 3.484, 15.307], [10.258, 4.229, 13.801], [5.574, 8.54, 14.052], [10.091, 10.146, 13.792], [7.728, 10.138, 13.15], [-0.042, 8.616, 13.03], [5.837, 5.689, 13.622], [2.545, 0.896, 12.515], [0.001, 7.018, 16.943], [8.548, 7.052, 14.696], [3.136, 4.488, 14.152], [0.982, 6.698, 15.424], [4.677, 7.457, 17.069], [9.106, 2.21, 15.58], [1.927, 5.127, 15.378], [6.908, 6.969, 14.012]]}, "run_times": ["melt and quench of 2 cells with the learned potential PET-MAD, 64 runs (162 atoms): 2,179 to 6,500 s each on 4 vCPUs (AMD EPYC, Intel Xeon).", "r²SCAN relaxation, 127 runs (162 atoms): 92 to 948 s each on 16 vCPUs (AMD EPYC, Intel Xeon).", "HSE06 single point, 4 runs (162 atoms): 328 to 1,134 s each on 16 vCPUs (AMD EPYC, Intel Xeon)."]}